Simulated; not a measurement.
{"material": "amorphous La₀.₇Be₀.₃O₁.₃₅ on SiGe", "family": "amorphous insulators on silicon, germanium and other cubic channels", "design": {"channel": "SiGe", "host": "La", "guest": "Be", "share": 0.3, "nitrogen": 0}, "what": "band alignment of amorphous La₀.₇Be₀.₃O₁.₃₅ and SiGe(001), as the mean of 10 stacks", "method": "A stack is periodic, with two abrupt interfaces on SiGe(001), and has no native oxide, interlayer, hydrogen or fixed charge. The insulator has just enough extra anions to take the electrons of the faces' cut bonds. The channel is an unstrained, ordered cell of eight atoms, and not a random alloy. The insulator was melted and quenched between the faces by the learned potential PET-MAD, with every mass set to 25 u, under restraints that keep the channel whole, its back bonds free of anions, the anions apart and the film unpolarised. Then r²SCAN relaxed it for up to about eight steps at one k-point, with the channel's inner planes held, and lined up the two sides by the potentials at their atoms. The insulator's edges are medians over 6 cells of the glass alone, which PET-MAD quenched and r²SCAN relaxed. They are from PBE0 with 1/ε∞ of exact exchange, in one snapshot of PET-MAD's zero-point and 300 K vibrations. The channel's edges are HSE06's at r²SCAN's lattice, with the valence edge raised as spin–orbit coupling raises r²SCAN's. The code is our DFT code, but for the channel's lattice and spin–orbit shift and the glass's ε∞, which are VASP's. The optical permittivity is from r²SCAN in VASP.", "check_against_measurements": {"summary": "This method failed its check, against internal photoemission from one group on 12 channels and photoemission from seven groups on silicon. Between channels, a change in the insulator's conduction edge over the channel's valence edge was 0.68 eV off (root mean square), where 0.5 was allowed and predicting no change gives 0.70. A change of insulator was 0.69 eV off for electrons, against 0.64, and 0.87 for holes, against 0.92. Without silica, both were about twice as far off as predicting no change. Against internal photoemission, the conduction edges of insulators other than silica lay 0.5 eV too low on silicon, on average, and 0.5 eV too high on germanium. Barriers for holes were 0.7 eV too high on average, and Al₂O₃'s and HfO₂'s on silicon 0.9 to 2.3 eV too high. Nine of the alloy channels weren't compared, SiGe among them. The channel's gap, which the barrier for electrons subtracts, is unchecked, as are the density, the permittivity and the bonds.", "properties": {}}, "caveats": ["The potential feels no long-range field, and it sets where the ions near the interface end up, and so the interface's dipole. Melting eight pairs again in r²SCAN moved their mean barriers by up to 0.7 eV, and the standard errors leave that out.", "A stack has a gap if r²SCAN gives it over 0.3 eV at its one k-point. The others are averaged in, and the mean is unsound if they are the majority.", "By our own rule, a cell is partly crystallised if its cations' strongest Bragg peak is over half a perfect crystal's. Glassy ones have 0.15 to 0.4 of it, and some lie between.", "The hybrid's gaps of these glasses can miss those of real films by about 2 eV either way. Silica's is 9.9 eV against a measured 8.9 (Afanas'ev and Stesmans, 2000)."], "percent_of_stacks_with_a_gap": 100.0, "channel_gap_ev": 0.881, "values": {"electron_barrier_ev": 2.443, "hole_barrier_ev": 2.351, "insulator_gap_ev": 5.675, "density_g_cm3": 5.687, "optical_permittivity": 3.991}, "standard_errors_of_sampling": {"electron_barrier_ev": 0.088, "hole_barrier_ev": 0.071, "insulator_gap_ev": 0.056, "density_g_cm3": 0.034, "optical_permittivity": 0.021}, "standard_deviation_between_stacks_ev": 0.196, "with_the_glass_edges_from": {"r2scan": {"electron_barrier_ev": 1.785, "hole_barrier_ev": 1.363}, "hse06": {"electron_barrier_ev": 2.112, "hole_barrier_ev": 2.055}, "dielectric_dependent_pbe0_at_rest": {"electron_barrier_ev": 2.462, "hole_barrier_ev": 2.453}}, "partly_crystallised_but_counted_with_the_rest": {"stacks": "0 of 10", "cells_of_the_glass": "0 of 6"}, "definitions": "The barrier for holes is the channel's valence edge less the insulator's, and that for electrons is the insulator's conduction edge less the channel's. By our own rule, the glass's valence edge passes over one filled level for every 20 anions, which in oxides usually puts it 0.2 to 0.7 eV under the highest, and with nitrogen can put it further. Its conduction edge passes over up to as many empty levels that are spread over fewer than ten atoms.", "run_times": ["r²SCAN and HSE06 on the channel's crystal in our DFT code (8 atoms): 40 s on 16 vCPUs (AMD EPYC).", "melt, quench and vibrations of the glass with PET-MAD, 6 runs (101 atoms): 2,463 to 2,629 s each on 4 vCPUs (AMD EPYC).", "r²SCAN relaxation of the glass in our DFT code, 6 runs (101 atoms): 337 to 591 s each on 16 vCPUs (AMD EPYC, Intel Xeon).", "levels of the glass in our DFT code, once with HSE06 and twice with dielectric-dependent PBE0, 6 runs (101 atoms): 236 to 787 s each on 16 vCPUs (AMD EPYC, Intel Xeon).", "melt and quench of the insulator on the channel with PET-MAD, 10 runs (219 atoms): 1,237 to 3,216 s each on 16 vCPUs (AMD EPYC).", "r²SCAN relaxation of the stack in our DFT code, 10 runs (219 atoms): 175 to 739 s each on 16 vCPUs (AMD EPYC, Intel Xeon)."]}